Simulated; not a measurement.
{"formula": "Si2ON2", "space_group": "Cmc2_1", "property": "point defect", "of": {"defect": "C on N's site"}, "method": {"name": "HSE06 supercell at one k-point, with the atoms relaxed from where r²SCAN left them after a search in PBEsol, and corrected for its size, with r²SCAN's changes of energy in a larger supercell of 160 atoms", "program": "VASP 6.6.1, with our DFT code for the band gap and the permittivities, and pydefect 0.10.1 for the correction", "known_error": "Only two deep acceptors' levels were checked, which were 0.06 and 0.13 eV deeper than measured; those tests had no larger supercell and no relaxation in the hybrid."}, "notes": ["Charges from +1 to −1 were calculated, in a supercell of 80 atoms whose images lie 10.5 Å apart. There, at one mean-value k-point, away from Γ, VASP relaxed 17 defect structures with PBEsol, and then, with r²SCAN, the best at each charge that the defect held. A relaxation stops, often at its first step in the second functional, once it is predicted to gain under 4 meV more in the first or 8 meV in the second, and that gain is counted. One that runs out of steps may have up to 50 meV left. The size correction (after Kumagai and Oba) uses a static permittivity of 5.3 to 6.4 by axis.", "Only the nearest neighbours are listed, so longer bonds may be left out.", "The remaining notes are on the crystal's structure and ground state.", "The gap in r²SCAN is typically 20 to 30% too narrow, by our tests."], "caution": "Some of these results are doubtful; see the notes after them.", "structure": {"cell": {"a": 8.885, "b": 5.501, "c": 4.856}, "sites": [["Si", "8b", 0.1768, 0.1506, 0], ["O", "4a", 0, 0.2108, 0.0513], ["N", "8b", 0.2183, 0.1241, 0.6552]], "relaxed_in": "r²SCAN", "starting_structure": "a measured one from the Crystallography Open Database"}, "values": {"host_band_gap_eV": 6.59, "stable_charges": [1, 0, -1], "transition_levels": [{"charges": "+1/0", "above_valence_band_eV": 0.14, "below_conduction_band_eV": 6.45}, {"charges": "0/-1", "above_valence_band_eV": 2.69, "below_conduction_band_eV": 3.89}], "capture_of_a_carrier": {"charge_before": 0, "captures": "electron", "zero_phonon_line_eV": 3.89, "relaxation_energy_eV": 1.03, "mean_phonon_energy_meV": 99, "huang_rhys_factor": 10.4, "classical_barrier_to_nonradiative_capture_eV": 1.99, "emission_peak_if_radiative_eV": 2.86, "emission_width_at_300_K_eV": 0.77}}, "ground_state": {"method": "r²SCAN", "program": "our DFT code", "energy_above_hull_meV_per_atom": 0, "magnetic_order": "none"}, "notes_on_the_results": {"notes": ["VASP then relaxed the perfect cell and three of the defect's structures in HSE06, on the same lattice. The perfect cell's atoms moved by up to 0.03 Å, which gained 0.02 eV, and the defect's structures were given the same moves beforehand. The valence-band top is the perfect cell's highest level, moved by r²SCAN's step from its k-point to the true top. The gap of 6.59 eV is HSE06's by our DFT code on r²SCAN's structure, less the 0.02 eV by which relaxing narrowed it at the cell's k-point.", "With r²SCAN, VASP also relaxed the states that are stable or nearly so in a larger supercell, of 160 atoms whose images lie 13.2 Å apart, and corrected them likewise. That changed their energies by −0.10 eV at +1, −0.03 eV at 0 and −0.05 eV at −1. HSE06 wasn't run in that cell, and its energies at those charges are given the same changes.", "As the Fermi level rises through the gap, the defect's charge goes from +1 to 0, then −1. (+1/0) lies 0.14 eV above the valence-band top and 6.45 eV below the conduction-band bottom. (0/−1) lies 2.69 eV above the valence-band top and 3.89 eV below the conduction-band bottom.", "Counting from the valence-band top, the study from r²SCAN's energies, in HSE06's gap of 6.61 eV on r²SCAN's structure, has (+1/0) at 0.33 eV; (0/−1) at 2.79 eV.", "At a charge of −1, it has 3 Si at 1.74 Å, where N had 3 Si at 1.72 Å. At a charge of 0, with one unpaired electron and 75% of the atoms' spin on one C, it has 3 Si at 1.80 Å, where N had 3 Si at 1.72 Å. At a charge of +1, it has 3 Si at 1.86 Å, where N had 3 Si at 1.72 Å.", "The defect's own relaxation in HSE06 gained 0.04 eV at +1, 0.00 eV at 0 and 0.00 eV at −1.", "At a charge of 0 the defect can capture an electron from the conduction-band bottom, which frees 3.89 eV. The atoms then move, by 1.3 amu^½ Å in mass-weighted distance, and give 1.03 eV to phonons, so the emission peaks at 2.86 eV. Of that relaxation, 0.31 eV is the correction for the cell's size, mostly for the ions' polarisation beyond it. The motion and its forces are only those within the cell. By the forces that set off that motion, the phonons' mean energy is 99 meV, and so the Huang–Rhys factor is 10. That makes the band 0.75 eV wide at half its height in the cold, and 0.77 eV at 300 K. The two states' parabolas cross 2.0 eV up, which is the classical barrier to capture without light. Any error in HSE06's gap passes into these energies. Stiff modes rule the phonons' mean energy, so the Huang–Rhys factor is a lower bound. In our one test, HSE06 put the emission of C in GaN 0.6 eV too low.", "In the study in r²SCAN, the last hole at a charge of +1 is bound hardly more deeply, if at all, than one that traps itself in the perfect crystal, which gains 0.26 eV with its self-interaction avoided. So it may belong or pass to the host, and that charge may not be stable. HSE06 often makes so wide a gap too narrow, by a few tenths of an eV or, in the widest, by over 2 eV, so levels may lie further from one edge or both than is given, and one just inside the true gap may be missed."]}, "run_times": {"this_property": ["Our DFT code, r²SCAN single point (10 atoms, 72 k-points): 4 s on 4 vCPUs (AMD EPYC).", "Our DFT code, HSE06 single point with band energies (10 atoms, 60 k-points, bands at 2 k-points): 28 s on 16 vCPUs (AMD EPYC).", "Our DFT code, r²SCAN single point with band energies (10 atoms, 180 k-points, bands at 4 k-points): 5 s on 4 vCPUs (AMD EPYC).", "Our DFT code, r²SCAN DFPT Γ-point phonons, permittivity and Born charges with their ground state (10 atoms, 72 k-points, further k-points of its own for the field's response): 14 s on 16 vCPUs (AMD EPYC).", "pydefect, finite-size charge corrections, 22 runs: 2 to 3 s each on 4 vCPUs, summing to 47 s.", "Its runs, timed or not, include those on the perfect crystal, and the semilocal search for the defect's structures."]}}